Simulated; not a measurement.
{"formula": "NaLi3Pa4O12", "space_group": "Im-3", "property": "band gap", "method": {"name": "HSE06, without phonons or spin–orbit coupling, but for the values that name the coupling", "program": "dft", "known_error": "In our three tests on gaps that end in an empty f level, HSE06 without spin–orbit coupling lay 0 to 1.1 eV above the measured optical gap."}, "notes": ["The change that spin–orbit coupling makes to the gap is from HSE06 made self-consistent with it.", "The remaining notes are on the crystal's structure and ground state.", "Few compounds of Pa have been made, so a missing competing phase is likelier than usual."], "values": {"band_gap_eV": 5.03, "gap_type": "direct", "valence_top_at": "H", "conduction_bottom_at": "H", "least_direct_gap_eV": 5.03, "band_gap_with_spin_orbit_eV": 4.52, "gap_type_with_spin_orbit": "indirect", "least_direct_gap_with_spin_orbit_eV": 4.58}, "structure": {"cell": {"a": 8.164}, "sites": [["Na", "2a", 0, 0, 0], ["Li", "6b", 0, 0.5, 0.5], ["Pa", "8c", 0.25, 0.25, 0.25], ["O", "24g", 0, 0.1761, 0.307]], "relaxed_in": "r²SCAN", "starting_structure": "a calculated one from the Alexandria database"}, "ground_state": {"method": "r²SCAN", "program": "dft", "energy_above_hull_meV_per_atom": 79, "band_gap_eV": 3.49, "band_gap_with_spin_orbit_eV": 2.97, "magnetic_order": "none"}, "run_times": {"this_property": ["HSE06 single point with band energies, 2 runs (20 atoms, 3×3×3 k-mesh): 46 s (bands at 1 k-point) and 57 s (bands at 3 k-points) on 16 vCPUs (Intel Xeon).", "HSE06+SOC single point with band energies (20 atoms, 3×3×3 k-mesh, bands at 1 k-point): 2.1 min on 32 vCPUs (Intel Xeon).", "Together these used 95 vCPU-minutes."]}}